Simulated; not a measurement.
{"formula": "La2CoRu2", "space_group": "Immm", "property": "Bader charges", "method": {"name": "r²SCAN, with Bader's analysis of the density", "program": "our DFT code", "known_error": "In our tests on over 100 crystals, our DFT code's and VASP's mean charges of an element differed by 0.01 e in the median, and by about 0.3 e at most, in perchlorates, where our DFT code's match a calculation with all the electrons."}, "notes": ["A Bader charge is not an oxidation state: in a salt it's usually smaller, and in an alloy it also counts how the atoms share the space.", "Our own script averages the atoms' charges, and gives any maximum of the density on a bond between two like atoms of a non-metal or metalloid to those atoms.", "Electrons between the atoms, as in an electride, count as an atom's unless the density has a maximum there.", "The remaining notes are on the crystal's structure and ground state.", "r²SCAN puts the magnetic metals Cr, Fe and Co too low in energy beside many of their compounds, so one that has been made can seem unstable, most of all where that element is among its competing phases.", "r²SCAN can give a metal moments that are too large, or that the real one lacks, and can choose the wrong order."], "values": {"mean_charges_e": {"La": 1.24, "Co": -0.2, "Ru": -1.14}, "mean_basin_volumes_Å3": {"La": 21.9, "Co": 16.3, "Ru": 22.6}}, "structure": {"cell": {"a": 3.968, "b": 5.989, "c": 8.859}, "sites": [["La", "4i", 0, 0, 0.3025], ["Co", "2b", 0, 0.5, 0.5], ["Ru", "4g", 0, 0.2463, 0]], "relaxed_in": "r²SCAN", "starting_structure": "a calculated one from the Alexandria database"}, "ground_state": {"method": "r²SCAN", "program": "our DFT code", "energy_above_hull_meV_per_atom": 86, "magnetic_order": "ferromagnetic"}, "run_times": {"this_property": ["Our DFT code, r²SCAN single point with Bader charges (5 atoms, 864 k-points, spin-polarised): 93 s on 4 vCPUs (AMD EPYC)."]}}